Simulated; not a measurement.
{"formula": "Ca2CdSbP", "space_group": "Cmc2_1", "property": "orbital make-up of the electronic states", "method": {"name": "r²SCAN+rVV10, with Löwdin's projections of the states", "program": "our DFT code", "known_error": "In our tests on 61 crystals, our DFT code and VASP agreed within 0.05 eV on a centre and 1 point on a share nine times in ten, but another choice of orbitals often changes a share by 10 to 60% of itself, and typically moves a centre by 0.1 eV, or by 0.3 for an early metal's d and 0.7 for a metal's p."}, "notes": ["Our DFT code projects the states on free atoms' orbitals, made orthogonal by Löwdin's method, and our own script averages over energy, so counts and shares are approximate.", "A shell's centre is the mean energy of the middle 80% of its filled states, over all its element's atoms, and its marks are the means around their 10% and 90% points. Its count includes its share of the bonds, so a formally empty shell has one too.", "In our tests against measurement (in arXiv:1505.05245 and arXiv:2007.11150), r²SCAN put the d states of Zn and Cd 1.6 to 3.2 eV too high.", "Energies are from the valence-band top, and states are counted down to −17 eV. A shell may have gaps between its marks, so its centre is a mean and needn't be a level. Weight in a distant band can pull a mark far out, and the centre too.", "The shares of the highest filled and the lowest empty state are means over any states that are degenerate with them. Those within 0.3 eV can differ, since a flatter band nearby can outweigh that state.", "The rest of the states lies in shells that aren't named, such as most elements' outer s, or in no orbital, as between the atoms. Most metals' empty p shells aren't projected on, so their neighbours' counts and shares take in part of that weight.", "The empty d shell of Ca is projected on for the shares, and not for the counts.", "The d shell of Ca is wide enough to take in part of the neighbours' states, so its weight in the filled states can be too high.", "These states are calculated without spin–orbit coupling, which would split Sb 5p.", "The remaining notes are on the crystal's structure and ground state.", "Without spin–orbit coupling, a narrow gap in r²SCAN+rVV10 of a compound of Sb, Te, Hg or Tl can be too wide as well as too narrow."], "values": {"filled_shells": {"Cd 4d": {"electrons_per_atom": 10.0, "centre_eV": -9.3, "lower_mark_eV": -10.0, "upper_mark_eV": -8.6}, "Sb 5s": {"electrons_per_atom": 1.8, "centre_eV": -9.25, "lower_mark_eV": -10.2, "upper_mark_eV": -6.5}, "Sb 5p": {"electrons_per_atom": 4.8, "centre_eV": -2.15, "lower_mark_eV": -4.2, "upper_mark_eV": -1.0}, "P 3p": {"electrons_per_atom": 4.8, "centre_eV": -2.47, "lower_mark_eV": -4.4, "upper_mark_eV": -1.3}}, "shares_within_0.3_eV_of_the_valence_band_top_percent": {"Sb 5p": 63, "P 3p": 23, "Ca 3d": 9, "Cd 4d": 2, "the rest": 3}, "shares_within_0.3_eV_of_the_conduction_band_bottom_percent": {"Ca 3d": 76, "P 3p": 3, "Sb 5p": 2, "the rest": 19}, "shares_of_the_highest_filled_state_percent": {"Sb 5p": 70, "P 3p": 21, "Ca 3d": 4, "Cd 4d": 2, "the rest": 3}, "shares_of_the_lowest_empty_state_percent": {"Ca 3d": 76, "Sb 5p": 1, "P 3p": 1, "Cd 4d": 1, "the rest": 21}}, "structure": {"cell": {"a": 4.376, "b": 17.193, "c": 6.897}, "sites": [["Ca", "4a", 0, 0.0216, 0], ["Ca", "4a", 0, 0.1859, 0.2925], ["Cd", "4a", 0, 0.403, 0.1575], ["Sb", "4a", 0, 0.1811, 0.7917], ["P", "4a", 0, 0.4416, 0.7837]], "relaxed_in": "r²SCAN+rVV10", "starting_structure": "a calculated one, made by putting other elements into a structure from the Materials Project or the Crystallography Open Database and relaxing it with the learned potential PET-OMat"}, "ground_state": {"method": "r²SCAN+rVV10", "program": "our DFT code", "energy_above_hull_meV_per_atom": 16, "magnetic_order": "none"}, "run_times": {"this_property": ["Our DFT code, r²SCAN+rVV10 single point with density of states, 2 runs (10 atoms, 245 k-points, 1,352-point k-mesh for the density of states): 55 to 83 s each on 16 vCPUs (Intel Xeon).", "Of these, the runs added for the analysis of the shells (methods run: r²SCAN+rVV10) used 22 vCPU-minutes.", "Of these, the runs added for the analysis of the band edges (methods run: r²SCAN+rVV10) used 15 vCPU-minutes.", "A calculation may also rest on runs that weren't added for it."]}}